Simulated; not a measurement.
{"formula": "PdAu8Sn2", "space_group": "Immm", "property": "optical response and colour of a metal", "method": {"name": "r²SCAN", "program": "dft", "known_error": "In our tests on 21 metals, its reflectance near 633 nm missed the measured one by 4 percentage points in the median, but by 19 to 28 in copper, TiN and AuAl₂, and in an earlier test by 38 in VN."}, "notes": ["The spectrum is that of independent particles, without local fields or spin–orbit coupling. The free electrons' damping isn't calculated, but taken as 0.1 eV. The transitions between bands are smeared by 0.1 eV, and their lifetimes, which would smooth peaks and dips, are left out.", "A reflectance is a flat surface's at normal incidence, and the colour is that of its mirror reflection in daylight. They and ε are means over polarisations. The film is free-standing and has that mean ε, and the sunlight is AM1.5G. The sphere is far smaller than the wavelength, and a value for a range is a mean over photon energy.", "r²SCAN puts the filled d bands of Au too high, so any transitions from them begin too low, in a true metal by some tenths of an eV.", "The lowest plasmon is taken as the first energy at which ε₁ rises through zero with an ε₂ under 2, or under 5 if that zero is sharp."], "values": {"unscreened_plasma_energy_of_free_electrons_eV": 5.67, "least_unscreened_plasma_energy_over_polarisations_eV": 5.01, "polarisation_of_plasmon_and_onset": "along a", "lowest_plasmon_eV": null, "interband_onset_eV": null, "reflectance_percent": {"450 nm": 60, "550 nm": 67, "633 nm": 70, "650 nm": 70}, "permittivity_at_633_nm": {"ε1": -13, "ε2": 16}, "interband_ε2": {"0.5 eV": 147, "0.75 eV": 69, "1 eV": 40, "1.25 eV": 30, "1.5 eV": 19, "2 eV": 15, "3 eV": 9.1, "5 eV": 5.3}, "plasmonic_quality_−ε1/ε2_at_633_nm": 0.82, "colour_CIELAB": {"L*": 85, "a*": 0, "b*": 6, "C*": 6}, "sunlight_absorbed_by_an_opaque_piece_percent": 26, "daylight_through_a_10_nm_film_percent": 28, "width_of_hyperbolic_range_eV": 0.0, "absorption_of_a_small_sphere_in_water_um2_per_um3": {"400 to 700 nm": 20, "700 to 1350 nm": 3.1}, "mean_interband_ε2_from_800_to_2500_nm": 52}, "structure": {"cell": {"a": 4.154, "b": 8.473, "c": 11.908}, "sites": [["Pd", "2a", 0, 0, 0], ["Au", "4h", 0, 0.2601, 0.5], ["Au", "4j", 0.5, 0, 0.1741], ["Au", "8l", 0, 0.2501, 0.1597], ["Sn", "4i", 0, 0, 0.3478]], "relaxed_in": "r²SCAN", "starting_structure": "a calculated one from the Alexandria database"}, "ground_state": {"method": "r²SCAN", "program": "dft", "energy_above_hull_meV_per_atom": 76, "magnetic_order": "none"}, "notes_on_the_results": {"notes": ["The free electrons' plasma energy is 5.67 eV (6.0 along a, 5.9 along b and 5.0 along c). The plasmon is given for light polarised along a, where the crystal conducts best. That polarisation's ε₁ first rises through zero at 9.35 eV, but with an ε₂ of 2.4 that is too damped to count as a plasmon. With such a loss a zero counts only if its width is under a fifth of its energy, and this one's width is 8.40 eV. That polarisation has no plasmon up to 23 eV.", "For light polarised along a, the ε₂ of the transitions between bands is already over 1 at 0.3 eV, the lowest energy that is looked at, so no onset is given.", "At 633 nm, depending on the polarisation, it reflects 70% along a, 70% along b and 68% along c, a contrast of 2 points.", "The absorption of a small sphere of it in water has no strong, clear peak between 0.5 and 5 eV, but rises to 82 μm² per μm³ by 5 eV. The sphere's plasmon needs ε₁ near −3.5 and a small ε₂."]}, "run_times": {"this_property": ["r²SCAN single point with independent-particle optics (11 atoms, 288 k-points, 144-point k-mesh for the optics, 167 bands, k·p interpolation between the k-points): 2.1 min on 4 vCPUs (AMD EPYC)."]}}